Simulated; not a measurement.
{"formula": "Eu2ZnO2BrCl", "space_group": "I4mm", "property": "magnetocrystalline anisotropy and orbital moments", "method": {"name": "r²SCAN with spin–orbit coupling, by second variation with a local stand-in for r²SCAN's exchange–correlation kernel in the spins' response, and then self-consistently", "program": "dft", "known_error": "On insulators of Gd and Eu in our tests, the results that passed our checks missed the measured anisotropy by up to 0.4 meV for each such atom."}, "notes": ["The finest k-mesh has 1,176 points, with 81 empty bands and a smearing of 0.05 eV.", "An element's sites are numbered as they come in the structure.", "The remaining notes are on the crystal's structure and ground state.", "r²SCAN can make the volume of a compound of divalent Eu 5% too small.", "Going by its formulas, the lowest mixture of competing phases holds more trivalent Eu than the crystal does. r²SCAN binds that ion too weakly, and so puts the crystal too low against that mixture, by up to about 60 meV per atom.", "r²SCAN puts europium's filled 4f states too high, so the real gap may be much wider than r²SCAN's.", "r²SCAN can choose the wrong magnetic order, or give one to a crystal that really has none."], "caution": "Some of these results are doubtful; see the notes after them.", "structure": {"cell": {"a": 4.05, "c": 15.947}, "sites": [["Eu", "2a", 0, 0, 0], ["Eu", "2a", 0, 0, 0.204], ["Zn", "2a", 0, 0, 0.6016], ["O", "4b", 0, 0.5, 0.1037], ["Br", "2a", 0, 0, 0.7894], ["Cl", "2a", 0, 0, 0.4331]], "relaxed_in": "r²SCAN", "starting_structure": "a calculated one from the Open Quantum Materials Database"}, "values": {}, "ground_state": {"method": "r²SCAN", "program": "dft", "energy_above_hull_meV_per_atom": 104, "magnetic_order": "ferromagnetic"}, "notes_on_the_results": {"notes": ["None of the figures below is given as a value, since it is an oxide, a chalcogenide or a halide of Eu with under 0.5 eV of gap in r²SCAN, which is often false, as semilocal functionals put Eu's filled f levels too high, and then spoils the anisotropy.", "Spin–orbit coupling is added to the collinear state by second variation, and then self-consistently. In r²SCAN the spin moments within atomic spheres are Eu1 6.79, Eu2 6.77, O −0.04 μB. The net spin moment gives μ₀M = 1.25 T. Without spin–orbit coupling, and on a rough k-mesh, the gap is about 0.4 eV. With the coupling, the narrowest in the self-consistent runs is 0.21 eV.", "The spins come out lying in the plane at right angles to c. Along c they cost 0.73 meV per magnetic atom more, so K = −1.80 MJ/m³, to within about 0.02 from the k-points and their smearing.", "Orbital moments within atomic spheres, in second variation, with the spins along c and then along a, and positive where parallel to the atom's spin: Eu1 −0.023 and −0.037; Eu2 −0.025 and −0.037 μB."]}, "run_times": {"this_property": ["r²SCAN single point with force-theorem magnetic anisotropy, 2 runs (7 atoms, 147 k-points, spin-polarised): 77 s and 4.8 min (1,176-point k-mesh for the non-self-consistent bands) on 4 vCPUs (Intel Xeon).", "pymatgen, Ewald sums of magnetic dipoles: 2 s on 4 vCPUs (AMD EPYC).", "r²SCAN+SOC single point, 2 runs (7 atoms, 1,176 k-points): 3.7 to 6.0 min each on 16 vCPUs (Intel Xeon).", "Together these used 3.0 vCPU-hours."]}}